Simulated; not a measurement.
{"formula": "Cs2TiS3", "space_group": "Cmcm", "property": "orbital make-up of the electronic states", "method": {"name": "r²SCAN+rVV10, with Löwdin's projections of the states", "program": "our DFT code", "known_error": "In our tests on 61 crystals, our DFT code and VASP agreed within 0.05 eV on a centre and 1 point on a share nine times in ten, but another choice of orbitals often changes a share by 10 to 60% of itself, and typically moves a centre by 0.1 eV, or by 0.3 for an early metal's d and 0.7 for a metal's p."}, "notes": ["Our DFT code projects the states on free atoms' orbitals, made orthogonal by Löwdin's method, and our own script averages over energy, so counts and shares are approximate.", "A shell's centre is the mean energy of the middle 80% of its filled states, over all its element's atoms, and its marks are the means around their 10% and 90% points. Its count includes its share of the bonds, so a formally empty shell has one too.", "Energies are from the valence-band top, and states are counted down to −17 eV. A shell may have gaps between its marks, so its centre is a mean and needn't be a level. Weight in a distant band can pull a mark far out, and the centre too.", "The shares of the highest filled and the lowest empty state are means over any states that are degenerate with them. Those within 0.3 eV can differ, since a flatter band nearby can outweigh that state.", "The rest of the states lies in shells that aren't named, such as most elements' outer s, or in no orbital, as between the atoms. Most metals' empty p shells aren't projected on, so their neighbours' counts and shares take in part of that weight.", "The empty d shell of Cs isn't projected on, so the other atoms' shares take in part of that weight.", "These states are calculated without spin–orbit coupling, which would split Cs 5p.", "The remaining notes are on the crystal's structure and ground state.", "The gap in r²SCAN+rVV10 is typically 20 to 30% too narrow, by our tests."], "values": {"filled_shells": {"Cs 5p": {"electrons_per_atom": 6.0, "centre_eV": -8.03, "lower_mark_eV": -8.4, "upper_mark_eV": -7.7}, "Ti 3d": {"electrons_per_atom": 2.6, "centre_eV": null, "lower_mark_eV": null, "upper_mark_eV": -1.1}, "S 3p": {"electrons_per_atom": 4.9, "centre_eV": -1.77, "lower_mark_eV": -3.2, "upper_mark_eV": -0.5}}, "shares_within_0.3_eV_of_the_valence_band_top_percent": {"S 3p": 88, "Ti 3d": 9, "the rest": 3}, "shares_within_0.3_eV_of_the_conduction_band_bottom_percent": {"Ti 3d": 81, "S 3p": 10, "the rest": 9}, "shares_of_the_highest_filled_state_percent": {"S 3p": 87, "Ti 3d": 11, "the rest": 2}, "shares_of_the_lowest_empty_state_percent": {"Ti 3d": 81, "S 3p": 7, "the rest": 12}}, "structure": {"cell": {"a": 12.481, "b": 9.032, "c": 6.523}, "sites": [["Cs", "8g", 0.1552, 0.1609, 0.25], ["Ti", "4c", 0, 0.5786, 0.25], ["S", "4c", 0, 0.8254, 0.25], ["S", "8e", 0.3712, 0, 0]], "relaxed_in": "r²SCAN+rVV10", "starting_structure": "a calculated one from the Materials Project"}, "ground_state": {"method": "r²SCAN+rVV10", "program": "our DFT code", "energy_above_hull_meV_per_atom": 0, "magnetic_order": "none"}, "notes_on_the_results": {"notes": ["Part of Ti 3d lies far down, among the s bands, which pull its lower mark down to −6.7 eV, and can pull its centre too, which comes out at −2.17 eV, so neither is given as a value.", "The highest energy at which Cs 5p holds most of the states is −7.61 eV, and the next band begins 3.65 eV above that."]}, "run_times": {"this_property": ["Our DFT code, r²SCAN+rVV10 single point with density of states (12 atoms, 4×4×4 k-mesh, 576-point k-mesh for the density of states): 48 s on 16 vCPUs (Intel Xeon)."]}}